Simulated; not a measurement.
{"material": "ZnO with Mg on 25% of the cation sites, with the dopants filling adjacent basal planes in turn, stress-free", "series": ["ZnO with 12 Mg on cation sites, in a cell of 48 formula units, stress-free: the dopants' arrangement changes", "ZnO with n Mg on cation sites, in a cell of 48 formula units, with the dopants filling adjacent basal planes in turn, stress-free: the number n changes"], "method": "Plane-wave PAW DFT in our DFT code, with static nuclei, in a neutral periodic cell of 48 formula units, Zn36Mg12O48. Structures were searched with the learned potential PET-MAD, which also proposed the steps, and relaxed on r²SCAN+rVV10's forces at the k-point (¼, ¼, ¼). Values in r²SCAN, PBEsol and LDA are each relaxed again in that functional, on its own lattice, and HSE06's are single points on the r²SCAN+rVV10 structures. Energies, gaps and charges are taken on four k-points that include Γ, after a search for lower electronic states, which also tries spin in the main method, and in the others if the gap is narrow. A gap is between the last filled and the first empty level there, a defect's included. The smooth cutoff is centred at 570 eV, or 510 eV in HSE06. The cell's size and c/a are free, and it keeps its hexagonal or cubic shape. Coordinations are Hoppe's effective ones, with their weighted bond lengths. The layered structure is the wurtzite's own cell, relaxed with each column's mean buckling held at zero, so it needn't be a minimum. Rock salt and zinc blende have a quasi-random arrangement of their own. Two cells' levels are lined up by the mean electrostatic potential at their O atoms. There is no vibrational, surface or interface energy.", "known_errors": ["The checks against measurements give mean differences, for r²SCAN+rVV10 unless another method is named. Our marks were set beforehand. A value's is in brackets, and changes between compositions or stresses have to be within 50% of their size, with 80% going the right way.", "The lattice constant a, against AlScN and GaScN films: 0.8% off on 13 values (mark 1%); the changes are 31% off; 9 of 9 go the right way. This met our marks.", "The ratio c/a, against AlScN, AlBN, GaScN and ZnMgO films: 0.9% off on 20 values (mark 1.5%); the changes are 33% off; 12 of 12 go the right way. This met our marks.", "The HSE06 gap, against AlScN, AlBN, AlYN and ZnMgO films: 12% off on 13 values (mark 10%); the changes are 39% off; 7 of 8 go the right way. This missed our marks.", "The dopant's share past which rock salt is lower than wurtzite, against where it first appears in films: 33% off on 4 values (mark 25%). This missed our marks. It's 49% against 35 to 40% in AlScN, 37% against 58% in ZnMgO, and 19% against 30% in AlCrN.", "Other dopants weren't checked, nor the effects of vacancies or strain.", "VASP's r²SCAN+rVV10 differs by 1% on 7 energies (of 339 meV per formula unit on average).", "In undoped crystals, on 33 energies (of 350 meV per formula unit on average), the differences from the RPA are 3% for r²SCAN+rVV10, 5% for r²SCAN, 9% for PBEsol, 6% for LDA and 4% for HSE06.", "A doped cell's stress-free phases are searched twice, the second time harder. So a lower form may remain.", "Another quasi-random arrangement of the dopants changed 36 energies between phases by 5% on average, and 27 meV per formula unit at most."], "energy_over_the_wurtzite_phase_meV_per_formula_unit": {"layered hexagonal (held flat)": {"r²SCAN+rVV10": 56.8, "r²SCAN": 68.3, "PBEsol": 69.5, "LDA": 65.5, "HSE06": 82.4, "methods_agree_on_the_sign": "yes"}, "rock salt": {"r²SCAN+rVV10": 46.8, "r²SCAN": 97.2, "PBEsol": 106.2, "LDA": 87.5, "HSE06": 150.1, "methods_agree_on_the_sign": "yes"}, "zinc blende": {"r²SCAN+rVV10": 21.5, "r²SCAN": 21.7, "PBEsol": 16.2, "LDA": 15.1, "HSE06": 26.5, "methods_agree_on_the_sign": "yes"}}, "lowest_of_these": {"r²SCAN+rVV10": "wurtzite", "r²SCAN": "wurtzite", "PBEsol": "wurtzite", "LDA": "wurtzite", "HSE06": "wurtzite"}, "changes": {"from": "ZnO with Mg on 25% of the cation sites, stress-free", "the wurtzite phase's own energy, in meV per formula unit": {"r²SCAN+rVV10": 3.4, "r²SCAN": 3.6, "PBEsol": 4.9, "LDA": 5.2, "HSE06": 3.8, "methods_agree_on_the_sign": "yes"}, "the layered hexagonal (held flat) phase's energy over the wurtzite phase's, in meV per formula unit": {"r²SCAN+rVV10": -2.9, "r²SCAN": -2.9, "PBEsol": -3.6, "LDA": -4.3, "HSE06": -2.4, "methods_agree_on_the_sign": "yes"}, "the rock salt phase's energy over the wurtzite phase's, in meV per formula unit": {"r²SCAN+rVV10": -3.3, "r²SCAN": -3.6, "PBEsol": -5.0, "LDA": -5.2, "HSE06": -3.8, "methods_agree_on_the_sign": "yes"}, "the zinc blende phase's energy over the wurtzite phase's, in meV per formula unit": {"r²SCAN+rVV10": -3.3, "r²SCAN": -3.6, "PBEsol": -5.0, "LDA": -5.2, "HSE06": -3.7, "methods_agree_on_the_sign": "yes"}, "the wurtzite phase's gap, in eV": {"r²SCAN+rVV10": -0.17, "r²SCAN": -0.17, "PBEsol": -0.15, "LDA": -0.16, "HSE06": -0.17, "methods_agree_on_the_sign": "yes"}, "the wurtzite phase's last filled and first empty levels, in eV": {"HSE06": [0.12, -0.04]}}, "phases": {"wurtzite": {"search": "PET-MAD relaxed 51 starts, of which 51 kept this phase, and r²SCAN+rVV10 refined 2.", "r²SCAN+rVV10": {"a_A": 3.239, "c_A": 5.158, "c_over_a": 1.592, "mean_u": 0.3831, "least_and_most_buckling_of_a_column_A": [0.6, 0.6], "volume_per_cation_site_A3": 23.43, "by_element": {"Mg": {"coordination": 4.0, "bond_A": 1.959, "bader_charge_e": 1.73}, "Zn": {"coordination": 4.0, "bond_A": 1.97, "bader_charge_e": 1.28}, "O": {"coordination": 4.0, "bond_A": 1.968, "bader_charge_e": -1.4}}}, "r²SCAN": {"a_A": 3.248, "c_A": 5.173}, "PBEsol": {"a_A": 3.245, "c_A": 5.173}, "LDA": {"a_A": 3.205, "c_A": 5.112}, "gap_eV": {"r²SCAN+rVV10": 1.66, "r²SCAN": 1.7, "PBEsol": 1.14, "LDA": 1.24, "HSE06": 2.98}}, "layered hexagonal (held flat)": {"r²SCAN+rVV10": {"a_A": 3.438, "c_A": 4.346, "c_over_a": 1.264, "mean_u": 0.5, "least_and_most_buckling_of_a_column_A": [0.0, 0.0], "volume_per_cation_site_A3": 22.24, "by_element": {"Mg": {"coordination": 4.8, "bond_A": 2.03, "bader_charge_e": 1.74}, "Zn": {"coordination": 4.6, "bond_A": 2.035, "bader_charge_e": 1.31}, "O": {"coordination": 4.7, "bond_A": 2.034, "bader_charge_e": -1.42}}}, "r²SCAN": {"a_A": 3.446, "c_A": 4.362}, "PBEsol": {"a_A": 3.442, "c_A": 4.371}, "LDA": {"a_A": 3.402, "c_A": 4.31}, "gap_eV": {"r²SCAN+rVV10": 1.6, "r²SCAN": 1.64, "PBEsol": 1.07, "LDA": 1.2, "HSE06": 2.87}, "last_filled_and_first_empty_levels'_shifts_from_the_wurtzite_phase_eV": {"HSE06": [0.18, 0.07]}}, "rock salt": {"search": "PET-MAD relaxed 51 starts, of which 51 kept this phase, and r²SCAN+rVV10 refined 2.", "r²SCAN+rVV10": {"a_A": 4.24, "volume_per_cation_site_A3": 19.06, "by_element": {"Zn": {"coordination": 6.0, "bond_A": 2.126, "bader_charge_e": 1.33}, "Mg": {"coordination": 6.0, "bond_A": 2.103, "bader_charge_e": 1.75}, "O": {"coordination": 6.0, "bond_A": 2.12, "bader_charge_e": -1.43}}}, "r²SCAN": {"a_A": 4.252}, "PBEsol": {"a_A": 4.252}, "LDA": {"a_A": 4.2}, "gap_eV": {"r²SCAN+rVV10": 2.17, "r²SCAN": 2.16, "PBEsol": 1.44, "LDA": 1.68, "HSE06": 3.37}, "last_filled_and_first_empty_levels'_shifts_from_the_wurtzite_phase_eV": {"HSE06": [0.16, 0.55]}}, "zinc blende": {"search": "PET-MAD relaxed 51 starts, of which 51 kept this phase, and r²SCAN+rVV10 refined 2.", "r²SCAN+rVV10": {"a_A": 4.541, "volume_per_cation_site_A3": 23.4, "by_element": {"Zn": {"coordination": 4.0, "bond_A": 1.969, "bader_charge_e": 1.27}, "Mg": {"coordination": 4.0, "bond_A": 1.958, "bader_charge_e": 1.73}, "O": {"coordination": 4.0, "bond_A": 1.966, "bader_charge_e": -1.39}}}, "r²SCAN": {"a_A": 4.553}, "PBEsol": {"a_A": 4.551}, "LDA": {"a_A": 4.495}, "gap_eV": {"r²SCAN+rVV10": 1.71, "r²SCAN": 1.74, "PBEsol": 1.18, "LDA": 1.28, "HSE06": 3.0}, "last_filled_and_first_empty_levels'_shifts_from_the_wurtzite_phase_eV": {"HSE06": [-0.09, -0.07]}}}, "r²SCAN+rVV10_structure_of_the_wurtzite_phase": {"cell_A": [[9.717, 0.0, 0.0], [0.0, 11.22, 0.0], [0.0, 0.0, 10.315]], "fractional_positions": {"Mg": "0.0000 0.0000 0.9979; 0.1667 0.2500 0.9979; 0.0000 0.5000 0.9979; 0.1667 0.7500 0.9979; 0.3334 0.0000 0.9979; 0.5000 0.2500 0.9979; 0.3334 0.5000 0.9979; 0.5000 0.7500 0.9979; 0.6667 0.0000 0.9979; 0.8334 0.2500 0.9979; 0.6667 0.5000 0.9979; 0.8334 0.7500 0.9979", "Zn": "0.0000 0.1667 0.2502; 0.1667 0.4167 0.2502; 0.9999 0.0000 0.5005; 0.1666 0.2500 0.5005; 0.0001 0.1667 0.7514; 0.1667 0.4167 0.7514; 0.0000 0.6667 0.2502; 0.1667 0.9167 0.2502; 0.9999 0.5000 0.5005; 0.1666 0.7500 0.5005; 0.0000 0.6667 0.7514; 0.1667 0.9167 0.7514; 0.3334 0.1667 0.2502; 0.5000 0.4167 0.2502; 0.3332 0.0000 0.5005; 0.4999 0.2500 0.5005; 0.3334 0.1667 0.7514; 0.5000 0.4167 0.7514; 0.3334 0.6667 0.2502; 0.5000 0.9167 0.2502; 0.3332 0.5000 0.5005; 0.4999 0.7500 0.5005; 0.3334 0.6667 0.7514; 0.5000 0.9167 0.7514; 0.6667 0.1667 0.2502; 0.8334 0.4167 0.2501; 0.6666 0.0000 0.5005; 0.8332 0.2500 0.5005; 0.6667 0.1667 0.7514; 0.8334 0.4167 0.7514; 0.6667 0.6667 0.2502; 0.8334 0.9167 0.2502; 0.6666 0.5000 0.5005; 0.8332 0.7500 0.5005; 0.6667 0.6667 0.7514; 0.8334 0.9167 0.7514", "O": "0.0000 0.0000 0.1894; 0.1667 0.2500 0.1894; 0.9999 0.1667 0.4417; 0.1666 0.4167 0.4417; 0.0001 0.0000 0.6923; 0.1667 0.2500 0.6923; 0.0000 0.1666 0.9427; 0.1667 0.4167 0.9427; 0.0000 0.5000 0.1894; 0.1667 0.7500 0.1894; 0.9999 0.6667 0.4417; 0.1666 0.9167 0.4417; 0.0001 0.5000 0.6923; 0.1667 0.7500 0.6923; 0.0000 0.6667 0.9427; 0.1667 0.9167 0.9427; 0.3334 0.0000 0.1894; 0.5000 0.2500 0.1894; 0.3332 0.1667 0.4417; 0.4999 0.4167 0.4417; 0.3334 0.0000 0.6923; 0.5001 0.2500 0.6923; 0.3333 0.1667 0.9428; 0.5000 0.4167 0.9427; 0.3334 0.5000 0.1894; 0.5000 0.7500 0.1894; 0.3332 0.6667 0.4417; 0.4999 0.9167 0.4417; 0.3334 0.5000 0.6923; 0.5001 0.7500 0.6923; 0.3333 0.6667 0.9427; 0.5000 0.9167 0.9427; 0.6667 0.0000 0.1894; 0.8334 0.2500 0.1894; 0.6666 0.1667 0.4417; 0.8332 0.4167 0.4417; 0.6667 0.0000 0.6923; 0.8334 0.2500 0.6923; 0.6667 0.1667 0.9427; 0.8333 0.4167 0.9427; 0.6667 0.5000 0.1894; 0.8334 0.7500 0.1894; 0.6666 0.6667 0.4417; 0.8332 0.9167 0.4417; 0.6667 0.5000 0.6923; 0.8334 0.7500 0.6923; 0.6667 0.6667 0.9427; 0.8333 0.9167 0.9427"}}, "run_times": ["one phase's search with PET-MAD, and its r²SCAN+rVV10 relaxations in our DFT code, 4 runs (96 atoms): 147 to 265 s each on 8 vCPUs (AMD EPYC, Intel Xeon).", "one phase's search with PET-MAD, and its r²SCAN+rVV10 relaxations in our DFT code, 2 runs (96 atoms): 108 to 127 s each on 4 vCPUs (AMD EPYC).", "one route's r²SCAN+rVV10 relaxations and elastic bands in our DFT code, with starts and steps from PET-MAD (96 atoms): 675 s on 8 vCPUs (Intel Xeon).", "r²SCAN+rVV10 single points in our DFT code, with a search for lower electronic states and Bader charges (96 atoms): 585 s on 8 vCPUs (AMD EPYC 9755).", "the phases, bands and saddle relaxed again in r²SCAN, in our DFT code, with steps from PET-MAD (96 atoms): 536 s on 8 vCPUs (Intel Xeon).", "r²SCAN single points in our DFT code, with a search for lower electronic states (96 atoms): 255 s on 8 vCPUs (AMD EPYC).", "the phases, bands and saddle relaxed again in PBEsol, in our DFT code, with steps from PET-MAD (96 atoms): 526 s on 8 vCPUs (Intel Xeon).", "PBEsol single points in our DFT code, with a search for lower electronic states (96 atoms): 146 s on 8 vCPUs (Intel Xeon).", "the phases, bands and saddle relaxed again in LDA, in our DFT code, with steps from PET-MAD (96 atoms): 315 s on 8 vCPUs (AMD EPYC).", "LDA single points in our DFT code, with a search for lower electronic states (96 atoms): 194 s on 8 vCPUs (AMD EPYC).", "HSE06 single points in our DFT code, with a search for lower electronic states (96 atoms): 44 s on one H100."]}